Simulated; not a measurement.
{"formula": "K2Y2Sb2S9", "space_group": "Pba2", "property": "Mössbauer parameters", "of": {"nucleus": "121Sb"}, "method": {"name": "r²SCAN", "program": "dft", "known_error": "In our tests its isomer shifts missed 16 measured ones by 0.5 mm/s on average, and its quadrupole couplings missed 83 measured ones of various elements, three of them Sb's, by 10% in the median."}, "notes": ["The parameters are for atoms at rest. Velocities are for the γ ray of 37.13 keV. The coupling is eQVzz, for the ground level's tabulated quadrupole moment Q of −543 mb (Stone, IAEA, INDC(NDS)-0833, 2021).", "The isomer shift is against InSb, from the density at the nucleus by a straight line that is fitted to the measured shifts of 16 sites. In our tests that line put InSb itself at +0.47 mm/s, and not at zero. How well it ranks similar crystals hasn't been tested.", "Spin–orbit coupling is left out, which can move the gradients at and beside Sb. In our tests it moved some heavy elements' by next to nothing, and Bi's in Bi₂Se₃ by over half.", "The remaining notes are on the crystal's structure and ground state.", "The gap in r²SCAN is typically 20 to 30% too narrow, by our tests."], "structure": {"cell": {"a": 11.016, "b": 16.724, "c": 4.016}, "sites": [["K", "4c", 0.2149, 0.442, 0], ["Y", "4c", 0.1143, 0.7055, 0.002], ["Sb", "4c", 0.0574, 0.1187, 0.4476], ["S", "2a", 0, 0, 0.0304], ["S", "4c", 0.0106, 0.3744, 0.4973], ["S", "4c", 0.1185, 0.2175, 0.0078], ["S", "4c", 0.1482, 0.8224, 0.4954], ["S", "4c", 0.1753, 0.5932, 0.5104]], "relaxed_in": "r²SCAN", "starting_structure": "a guess, made by putting other elements into another crystal's structure, and relaxing or resizing it with learned potentials"}, "values": {"sites": {"Sb": {"isomer_shift_mm_per_s": -5.59, "quadrupole_coupling_mm_per_s": 7.19, "Vzz_1e21_V_per_m2": -16.4, "asymmetry": 0.35, "Vzz_axis": "at 39° to its shortest bond (to S)"}}}, "ground_state": {"method": "r²SCAN", "program": "dft", "energy_above_hull_meV_per_atom": 0, "magnetic_order": "none"}, "notes_on_the_results": {"notes": ["By Löwdin's projections, Sb's valence shell holds 1.82 s and 2.39 p electrons, of which the p orbital along the axis of Vzz holds 0.87 electrons, and the two across it 0.76 each on average. These counts move charge from anions to cations, so they compare only between sites with like neighbours, and to about 0.03 electron. In our tests an imbalance of under 0.2 electron followed the gradient poorly. In a few test crystals an s electron was worth about −19 mm/s of shift, and a p electron +1."]}, "run_times": {"this_property": ["r²SCAN single point with electric field gradients (30 atoms, 60 k-points): 19 s on 16 vCPUs (Intel Xeon).", "r²SCAN single point (30 atoms, 60 k-points): 41 s on 16 vCPUs (Intel Xeon).", "Together these used 16 vCPU-minutes."]}}